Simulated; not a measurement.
{"formula": "Li4Ca3Cr2N6", "space_group": "C2/m", "property": "orbital make-up of the electronic states", "method": {"name": "r²SCAN, with Löwdin's projections of the states", "program": "our DFT code", "known_error": "In our tests on 61 crystals, our DFT code and VASP agreed within 0.05 eV on a centre and 1 point on a share nine times in ten, but another choice of orbitals often changes a share by 10 to 60% of itself, and typically moves a centre by 0.1 eV, or by 0.3 for an early metal's d and 0.7 for a metal's p."}, "notes": ["Our DFT code projects the states on free atoms' orbitals, made orthogonal by Löwdin's method, and our own script averages over energy, so counts and shares are approximate.", "A shell's centre is the mean energy of the middle 80% of its filled states, over all its element's atoms, and its marks are the means around their 10% and 90% points. Its count includes its share of the bonds, so a formally empty shell has one too.", "What a shell has below the lowest energy that is counted, as in the 2s bands of N, O and F, is left out, so its count can be short.", "Energies are from the Fermi level, and states are counted down to −12 eV. A shell may have gaps between its marks, so its centre is a mean and needn't be a level. Weight in a distant band can pull a mark far out, and the centre too.", "Densities of states are of both spins, and are converged to about 5%, except beside narrow peaks and in dips. Those at the Fermi level are averaged over about 0.1 eV, so beside a steep edge they take in its tail.", "The rest of the states lies in shells that aren't named, such as most elements' outer s, or in no orbital, as between the atoms. Most metals' empty p shells aren't projected on, so their neighbours' counts and shares take in part of that weight.", "The empty d shell of Ca is projected on for the shares, and not for the counts.", "The d shell of Ca is wide enough to take in part of the neighbours' states, so its weight at the Fermi level can be too high.", "The remaining notes are on the crystal's structure and ground state.", "r²SCAN can give a metal moments that are too large, or that the real one lacks, and can choose the wrong order.", "r²SCAN puts the magnetic metals Cr, Fe and Co too low in energy beside many of their compounds, so this crystal's energy above the hull may be too high."], "caution": "Some of these results are doubtful; see the notes after them.", "values": {"filled_shells": {"Cr 3d": {"electrons_per_atom": 4.4, "centre_eV": -3.68, "lower_mark_eV": -5.4, "upper_mark_eV": -0.5}, "N 2p": {"electrons_per_atom": 4.5, "centre_eV": -3.88, "lower_mark_eV": -5.2, "upper_mark_eV": -2.3}}, "states_at_the_fermi_level_per_eV_per_atom": 0.064, "mean_states_per_eV_per_atom_in_ranges_from_the_fermi_level": {"−1.5 to 0 eV": 0.18, "−0.3 to 0 eV": 0.41, "0 to 0.3 eV": 0.03, "0 to 1.5 eV": 0.25}, "shares_at_the_fermi_level_percent": {"Cr 3d": 51, "N 2p": 33, "Ca 3d": 10, "the rest": 6}, "states_at_the_fermi_level_per_eV_per_atom_of_its_element": {"Ca 3d": 0.031, "Cr 3d": 0.25, "N 2p": 0.052}}, "structure": {"cell": {"a": 5.851, "b": 9.787, "c": 6.029, "beta": 90.48}, "sites": [["Li", "8j", 0.1388, 0.3282, 0.8724], ["Ca", "2a", 0, 0, 0], ["Ca", "4h", 0, 0.1768, 0.5], ["Cr", "4i", 0.3878, 0, 0.6631], ["N", "4i", 0.2857, 0, 0.355], ["N", "8j", 0.217, 0.3488, 0.2069]], "relaxed_in": "r²SCAN", "starting_structure": "a calculated one from the Open Quantum Materials Database"}, "ground_state": {"method": "r²SCAN", "program": "our DFT code", "energy_above_hull_meV_per_atom": 3, "magnetic_order": "antiferromagnetic"}, "notes_on_the_results": {"notes": ["Averaged over about 0.1 eV, the curve that gives the ranges' means has 0.148 at its own Fermi level, so the figures at the Fermi level depend much on how the states are smeared and sampled.", "Within 1.5 eV of the Fermi level the density of states, per eV and atom and averaged over about 0.1 eV, is highest (0.60) at +1.15 eV. It stays above half of that from +0.88 to +1.48 eV. Unaveraged, it is under 0.002, as in a gap or a very light band, from about −0.80 to −0.40 eV.", "The remaining notes are on the crystal's structure and ground state.", "The ground state's bands, in r²SCAN, touch or overlap only slightly, and that functional can close a real gap."]}, "run_times": {"this_property": ["Our DFT code, r²SCAN single point with density of states, 2 runs (15 atoms, 294 k-points, 1,859-point k-mesh for the density of states, spin-polarised): 1.8 to 4.0 min each on 16 vCPUs.", "Of these, the runs added for the analysis of the shells (methods run: r²SCAN) used 29 vCPU-minutes.", "Of these, the runs added for the analysis of the Fermi level (methods run: r²SCAN) used 64 vCPU-minutes.", "A calculation may also rest on runs that weren't added for it."]}}